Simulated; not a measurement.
{"formula": "K2Mn3S4", "space_group": "P2/c", "property": "surface energy and band edges", "of": {"face": "(1 0 -1)", "terminations": ["S, with Mn (out of KMn) at 0.17 Å and S at 1.62 Å beneath it as cut", "S, with K (out of KMn) at 0.17 Å and S at 1.62 Å beneath it as cut"]}, "method": {"name": "r²SCAN on a slab, with HSE06 for the band edges that are marked so", "program": "dft"}, "notes": ["The cut isn't flat, but goes round some atoms.", "The cut breaks 19.7 K–S (3.31 to 3.57 Å) and 3.3 Mn–S (2.40 Å) bonds per nm², besides 1.6 Mn–Mn (2.92 Å) contacts, for the two new faces together.", "The slab's two sides differ, so its energy and stress are their means, and any pair of numbers is in the order of the terminations.", "The slab is bare and stoichiometric. A learned potential (PET-OMat) chose its cut and starting positions, from which r²SCAN relaxed it, with its middle held.", "The remaining notes are on the crystal's structure and ground state.", "r²SCAN can choose the wrong magnetic order, or give one to a crystal that really has none."], "caution": "Some of these results are doubtful; see the notes after them.", "structure": {"cell": {"a": 7.211, "b": 5.718, "c": 11.077, "beta": 112.48}, "sites": [["K", "2a", 0, 0, 0], ["K", "2e", 0, 0.4872, 0.25], ["Mn", "2f", 0.5, 0.7504, 0.25], ["Mn", "4g", 0.4994, 0.2499, 0.0134], ["S", "4g", 0.291, 0.0236, 0.8307], ["S", "4g", 0.2912, 0.4756, 0.5653]], "relaxed_in": "r²SCAN", "starting_structure": "a calculated one from the Materials Project", "slab": {"atoms": 54, "thickness_A": 20.8, "surface_cell": {"a": 5.72, "b": 10.66, "gamma": 90.0}}}, "values": {"mean_surface_energy_J_per_m2": null, "ionisation_energy_eV": null, "electron_affinity_eV": null}, "ground_state": {"method": "r²SCAN", "program": "dft", "energy_above_hull_meV_per_atom": 0, "magnetic_order": "antiferromagnetic"}, "notes_on_the_results": {"notes": ["The slab, or the cell that it's set against, may not have kept the crystal's state of spins and orbitals, since the slab has under a quarter of that cell's gap. So its figures are unreliable, and none is given as a value.", "The remaining notes are on the crystal's structure and ground state.", "Without a U, the gap in r²SCAN of a compound with moments on an open d shell can be several times too narrow."], "on_the_method": {"known_error": "None applies, since it gives no value."}}, "run_times": {"this_property": ["The learned potential PET-OMat, first guess at the structure, which DFT may not use (18 atoms): 14 s on 4 vCPUs (Intel Xeon).", "The learned potential PET-OMat, screening and relaxations of candidate slabs, 4 runs: from 2.5 min (at most 96 atoms, 1 face) to 5.2 min (at most 96 atoms, 16 faces) on 16 vCPUs (AMD EPYC), summing to 14 min.", "r²SCAN single point, 19 runs (spin-polarised): from 24 s (36 atoms, 6 k-points, cell with vacuum) to 7.6 min (54 atoms, 60 k-points, cell with vacuum) on 16 vCPUs (AMD EPYC), summing to 42 min.", "r²SCAN single point, 2 runs (18 atoms, 32 k-points, spin-polarised): 31 to 33 s each on 4 vCPUs (AMD EPYC).", "r²SCAN relaxation in a fixed cell, 9 runs (spin-polarised, cell with vacuum): from 37 s (36 atoms, 6 k-points, 4 steps) to 7.2 min (54 atoms, 28 k-points, 7 steps) on 16 vCPUs (AMD EPYC), summing to 30 min.", "r²SCAN single point with band energies, 3 runs (spin-polarised, cell with vacuum): from 2.8 min (54 atoms, 8 k-points, bands at 22 k-points) to 7.3 min (108 atoms, 6 k-points, bands at 17 k-points) on 16 vCPUs (AMD EPYC), summing to 16 min.", "r²SCAN single point with band energies (18 atoms, 18 k-points, bands at 1 k-point, spin-polarised): 24 s on 4 vCPUs (AMD EPYC).", "HSE06 single point with band energies (18 atoms, 18 k-points, bands at 4 k-points, spin-polarised): 42 s on 16 vCPUs (AMD EPYC).", "HSE06 single point, 4 runs (spin-polarised, cell with vacuum): from 2.8 min (36 atoms, 6 k-points) to 6.4 min (36 atoms, 8 k-points) on 16 vCPUs (AMD EPYC), summing to 20 min.", "Together these used 33 vCPU-hours.", "These runs were for 5 cuts of its faces together."]}}